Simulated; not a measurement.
{"material": "MoAl₅ on CdSe(10-10)", "family": "metallic compounds on III–V and II–VI semiconductors", "design": {"semiconductor": "CdSe", "face": "(10-10)", "contact": "MoAl5"}, "name": "MoAl₅ on CdSe(10-10)", "semiconductor": "CdSe", "semiconductor_face": "(10-10)", "contact": "MoAl5", "contact_structure": "relaxed from COD 1522874", "contact_space_group": "P6_322", "spin": "none, so any magnetic order is left out", "terminating_element": null, "segregated_element": null, "method": "Periodic cells of alternating semiconductor and contact, each with two interfaces and its own orientation of the contact, which takes the strain. The learned potential PET-MAD chose each cell's endings and arrangement. Our DFT code then relaxed all but the semiconductor's middle in r²SCAN (PAW, 480 eV). A barrier joins r²SCAN's Fermi level to the bulk's HSE06 band edges through the electrostatic potential in that middle, with spin–orbit coupling in the valence edge. It and the interface energy are means of the cell's two interfaces. The interface energy is against the bulk semiconductor and the strained contact, whose strain energy is the learned potential's, at the chemical potentials given, which are in the middle of any range that is left free, and against the pure element for any added atoms. That with no reservoir has each cell at the potentials that favour it least, of those that the two crystals allow. A relaxation has settled once its forces are under 0.12 eV/Å and the next step promises under 0.03 eV, or once they are under 0.35 eV/Å and two steps have gained under 0.03 eV.", "check_against_measurements": {"summary": "This method failed its comparison with measurements on such contacts. Against 47 published barriers of cleanly laid contacts on III–V crystals, nearly all pure metals and two on an antimony-covered face, it was 0.30 eV off (root mean square), and 0.19 eV too low on average. The difference between two contacts on one crystal was 0.22 eV off, which is worse than the 0.17 eV of predicting none, though the difference between two semiconductors under one metal did beat that. These compounds, the ordered alloys and interface energies are unchecked. So these values are this method's, and aren't known to be a real contact's.", "properties": {}}, "notes": ["with one cell, the barrier is that of the arrangement found, and another search could give a different one", "every interface is clean and at 0 K; the search lets the outer 3 to 4 Å of each crystal mix, which for a reactive metal can take up most or all of the contact, as that may be only 11 Å thick", "the search is short and can miss the lowest arrangement, and the barriers have no image lowering or band bending", "the k-mesh is shifted to leave out the zone's centre, so states at a band's very edge aren't sampled; a negative barrier means that the Fermi level lies in the band, and its size is rough", "VASP supplied the band edges' small steps from the k-mesh to the true extrema, and the spin–orbit shift", "the comparison with measurements above has no II–VI crystal; in a separate one, electron barriers on ZnS, ZnTe and CdTe were nearly 0.4 eV too low"], "caution": "Some of these results are doubtful; see the notes after them.", "electron_barrier_eV": -0.0, "hole_barrier_eV": 1.42, "hse06_band_gap_eV": 1.41, "interface_energy_J_per_m2": 0.6, "interface_energy_with_no_reservoir_J_per_m2": 1.51, "values_are": "means over the cells", "cells_without_a_result": 0, "barrier_standard_error_eV": 0.2, "barrier_standard_error_is": "from the difference between a cell's two interfaces", "chemical_potentials_against_the_elements_eV": {"Cd": -0.76, "Se": -0.76, "Mo": -0.8, "Al": -0.16}, "cells": [{"contact_face": "(0001)", "contact_strains_percent": [3.0, -3.0], "area_angstrom2": 61.6, "formula": "Al55Cd22Mo9Se29", "electron_barrier_eV": -0.0, "hole_barrier_eV": 1.42, "interface_energy_J_per_m2": 0.6, "rough_electron_barriers_at_the_semiconductors_upper_and_lower_faces_from_the_field_in_its_middle_eV": [0.2, -0.21], "depth_of_the_deepest_atom_whose_bonding_differs_from_the_bulks_angstrom": 4.3, "k_mesh": [4, 4, 1], "largest_force_eV_per_angstrom": 0.087, "relaxation_settled": true, "thickest_mixed_layer_angstrom": 0.9, "contact_atoms": 64, "contact_atoms_over_3.6_angstrom_from_the_semiconductors": 47, "structure_from_the_learned_potential": {"lattice_angstrom": [[4.346, 7.089, 0.0], [-4.346, 7.089, 0.0], [1.483, -0.95, 40.791]], "species": ["Mo", "Al", "Al", "Al", "Mo", "Mo", "Al", "Al", "Al", "Al", "Al", "Al", "Al", "Al", "Al", "Al", "Al", "Al", "Se", "Se", "Al", "Se", "Se", "Se", "Cd", "Cd", "Se", "Se", "Cd", "Cd", "Cd", "Se", "Cd", "Se", "Cd", "Se", "Cd", "Se", "Cd", "Se", "Cd", "Se", "Cd", "Se", "Cd", "Se", "Cd", "Se", "Cd", "Se", "Cd", "Se", "Cd", "Se", "Cd", "Se", "Cd", "Se", "Cd", "Se", "Cd", "Se", "Cd", "Cd", "Se", "Se", "Se", "Se", "Se", "Se", "Al", "Al", "Al", "Al", "Al", "Al", "Al", "Al", "Al", "Al", "Al", "Al", "Al", "Mo", "Mo", "Al", "Al", "Mo", "Al", "Al", "Al", "Al", "Al", "Al", "Al", "Al", "Al", "Al", "Al", "Al", "Al", "Al", "Al", "Mo", "Mo", "Mo", "Al", "Al", "Al", "Al", "Al", "Al", "Al", "Al", "Al"], "cartesian_positions_angstrom": [[0.012, 1.755, -16.76], [-2.852, 6.5, -16.712], [1.433, 4.136, -16.695], [1.445, 8.855, -16.679], [0.011, 6.482, -16.675], [0.01, 11.226, -16.658], [2.873, 6.511, -16.643], [-1.402, 4.142, -16.62], [-1.423, 8.857, -16.613], [0.028, 0.165, -14.557], [1.424, 2.551, -14.498], [-1.428, 2.528, -14.498], [2.876, 4.94, -14.43], [-2.869, 4.95, -14.425], [0.021, 9.675, -14.402], [1.363, 7.297, -14.396], [-1.351, 7.301, -14.393], [0.018, 4.936, -14.291], [0.001, 1.69, -12.688], [0.005, 11.182, -12.363], [-0.01, 7.258, -11.758], [-0.01, 4.823, -11.675], [2.008, 7.926, -10.674], [-2.015, 7.935, -10.66], [-2.182, 10.572, -10.604], [2.17, 10.564, -10.601], [-2.184, 4.429, -8.156], [2.18, 4.431, -8.156], [-2.119, 7.105, -8.145], [2.114, 7.106, -8.154], [-0.001, 3.512, -6.885], [-0.005, 0.853, -6.947], [-0.002, 10.645, -6.88], [-0.001, 7.993, -6.855], [0.0, 14.177, -4.391], [0.0, 11.513, -4.391], [0.0, 7.088, -4.391], [0.0, 4.424, -4.391], [-2.173, 10.633, -3.136], [-2.173, 7.968, -3.136], [2.173, 10.633, -3.136], [2.173, 7.968, -3.136], [-2.173, 7.088, -0.627], [-2.173, 4.424, -0.627], [2.173, 7.088, -0.627], [2.173, 4.424, -0.627], [0.0, 10.633, 0.627], [0.0, 7.968, 0.627], [0.0, 3.544, 0.627], [0.0, 0.879, 0.627], [0.0, 7.088, 3.136], [0.0, 4.424, 3.136], [0.0, 14.177, 3.136], [0.0, 11.513, 3.136], [2.173, 10.633, 4.391], [2.173, 7.968, 4.391], [-2.173, 10.633, 4.391], [-2.173, 7.968, 4.391], [2.135, 7.117, 6.921], [2.219, 4.379, 6.928], [-2.154, 7.144, 6.94], [-2.17, 4.398, 6.919], [0.021, 3.126, 7.571], [0.04, 10.212, 7.774], [-0.024, 0.678, 8.224], [0.002, 7.733, 8.334], [0.915, 10.6, 11.064], [1.39, 5.079, 11.135], [-2.458, 8.038, 11.168], [2.915, 7.97, 11.558], [-4.044, 7.108, 13.01], [-2.863, 4.779, 13.042], [1.328, 6.963, 13.053], [-1.463, 11.817, 13.06], [0.021, 9.528, 13.062], [0.003, 4.703, 13.068], [-1.356, 7.091, 13.087], [-2.758, 9.468, 13.122], [-1.475, 2.579, 13.192], [0.037, 12.624, 15.198], [0.048, 7.922, 15.253], [0.099, 3.18, 15.266], [-1.404, 10.274, 15.271], [1.507, 5.561, 15.325], [1.492, 10.264, 15.326], [-1.416, 5.536, 15.332], [2.946, 7.896, 15.343], [-2.868, 7.909, 15.342], [-2.887, 6.288, 17.494], [1.477, 3.931, 17.502], [1.466, 8.654, 17.51], [2.952, 6.28, 17.514], [-1.4, 3.914, 17.513], [-1.402, 8.646, 17.505], [0.067, 6.297, 17.517], [0.061, 11.02, 17.51], [0.069, 1.576, 17.527], [2.946, 7.911, 19.713], [-1.402, 5.545, 19.707], [-1.395, 10.266, 19.702], [1.494, 5.545, 19.705], [1.494, 10.274, 19.712], [-2.852, 7.903, 19.704], [0.044, 12.628, 19.704], [0.041, 3.175, 19.706], [0.043, 7.908, 19.712], [-4.289, 7.148, 21.889], [0.071, 4.787, 21.888], [0.073, 9.522, 21.91], [-1.41, 11.888, 21.898], [-1.404, 2.448, 21.924], [-1.39, 7.177, 21.9], [1.47, 7.148, 21.922], [-2.88, 4.803, 21.932], [-2.885, 9.513, 21.902]]}, "structure_relaxed_in_r2scan": {"lattice_angstrom": [[4.346, 7.089, 0.0], [-4.346, 7.089, 0.0], [1.487, -0.986, 40.842]], "species": ["Mo", "Al", "Al", "Al", "Mo", "Mo", "Al", "Al", "Al", "Al", "Al", "Al", "Al", "Al", "Al", "Al", "Al", "Al", "Se", "Se", "Al", "Se", "Se", "Se", "Cd", "Cd", "Se", "Se", "Cd", "Cd", "Cd", "Se", "Cd", "Se", "Cd", "Se", "Cd", "Se", "Cd", "Se", "Cd", "Se", "Cd", "Se", "Cd", "Se", "Cd", "Se", "Cd", "Se", "Cd", "Se", "Cd", "Se", "Cd", "Se", "Cd", "Se", "Cd", "Se", "Cd", "Se", "Cd", "Cd", "Se", "Se", "Se", "Se", "Se", "Se", "Al", "Al", "Al", "Al", "Al", "Al", "Al", "Al", "Al", "Al", "Al", "Al", "Al", "Mo", "Mo", "Al", "Al", "Mo", "Al", "Al", "Al", "Al", "Al", "Al", "Al", "Al", "Al", "Al", "Al", "Al", "Al", "Al", "Al", "Mo", "Mo", "Mo", "Al", "Al", "Al", "Al", "Al", "Al", "Al", "Al", "Al"], "cartesian_positions_angstrom": [[0.008, 1.791, -16.749], [-2.876, 6.534, -16.75], [1.405, 4.17, -16.722], [1.428, 8.898, -16.715], [0.01, 6.524, -16.712], [0.014, 11.252, -16.683], [2.873, 6.542, -16.696], [-1.404, 4.178, -16.671], [-1.416, 8.892, -16.651], [0.018, 0.171, -14.557], [1.425, 2.568, -14.502], [-1.42, 2.555, -14.495], [2.876, 4.961, -14.442], [-2.866, 4.976, -14.44], [0.022, 9.684, -14.385], [1.354, 7.314, -14.423], [-1.325, 7.32, -14.399], [-0.003, 4.958, -14.273], [0.012, 1.686, -12.684], [-0.002, 11.215, -12.309], [-0.019, 7.21, -11.74], [0.007, 4.782, -11.618], [1.99, 7.917, -10.671], [-2.01, 7.91, -10.64], [-2.149, 10.55, -10.618], [2.16, 10.556, -10.626], [-2.185, 4.408, -8.153], [2.188, 4.415, -8.152], [-2.12, 7.076, -8.139], [2.118, 7.085, -8.166], [0.003, 3.505, -6.891], [-0.004, 0.845, -6.944], [-0.001, 10.629, -6.877], [0.004, 7.978, -6.854], [0.0, 14.177, -4.391], [0.0, 11.513, -4.391], [0.0, 7.088, -4.391], [0.0, 4.424, -4.391], [-2.173, 10.633, -3.136], [-2.173, 7.968, -3.136], [2.173, 10.633, -3.136], [2.173, 7.968, -3.136], [-2.173, 7.088, -0.627], [-2.173, 4.424, -0.627], [2.173, 7.088, -0.627], [2.173, 4.424, -0.627], [0.0, 10.633, 0.627], [0.0, 7.968, 0.627], [0.0, 3.544, 0.627], [0.0, 0.879, 0.627], [0.0, 7.088, 3.136], [0.0, 4.424, 3.136], [0.0, 14.177, 3.136], [0.0, 11.513, 3.136], [2.173, 10.633, 4.391], [2.173, 7.968, 4.391], [-2.173, 10.633, 4.391], [-2.173, 7.968, 4.391], [2.123, 7.113, 6.922], [2.226, 4.387, 6.923], [-2.156, 7.151, 6.949], [-2.165, 4.418, 6.912], [0.023, 3.149, 7.586], [0.054, 10.21, 7.74], [-0.035, 0.692, 8.193], [0.002, 7.739, 8.335], [1.23, 10.632, 11.088], [1.528, 4.458, 11.105], [-2.528, 7.87, 11.108], [2.813, 7.701, 11.562], [-4.035, 7.193, 13.024], [-2.858, 4.869, 13.111], [1.299, 7.281, 13.346], [-1.433, 12.037, 13.051], [0.032, 9.675, 13.074], [0.048, 4.856, 13.024], [-1.324, 7.204, 13.086], [-2.734, 9.616, 12.836], [-1.485, 2.643, 12.936], [0.029, 12.627, 15.256], [-0.066, 7.967, 15.395], [0.061, 3.171, 15.152], [-1.466, 10.292, 15.234], [1.482, 5.554, 15.322], [1.488, 10.228, 15.306], [-1.426, 5.53, 15.347], [2.967, 7.918, 15.391], [-2.87, 7.918, 15.323], [-2.908, 6.278, 17.5], [1.446, 3.913, 17.476], [1.445, 8.642, 17.521], [2.923, 6.256, 17.524], [-1.417, 3.882, 17.493], [-1.45, 8.644, 17.549], [0.05, 6.284, 17.544], [0.044, 10.998, 17.504], [0.066, 1.564, 17.531], [2.938, 7.906, 19.727], [-1.418, 5.532, 19.722], [-1.402, 10.273, 19.719], [1.48, 5.534, 19.721], [1.473, 10.27, 19.728], [-2.867, 7.895, 19.731], [0.025, 12.629, 19.716], [0.022, 3.176, 19.703], [0.024, 7.899, 19.732], [-4.29, 7.159, 21.914], [0.068, 4.793, 21.907], [0.07, 9.516, 21.938], [-1.412, 11.908, 21.923], [-1.408, 2.466, 21.94], [-1.409, 7.19, 21.926], [1.453, 7.154, 21.946], [-2.904, 4.805, 21.961], [-2.901, 9.522, 21.928]]}}], "notes_on_the_results": {"notes": ["in cell 1 the two interfaces together are rich in the semiconductor's anions, as the search could choose among a face's endings and add atoms; a real contact with fewer to draw on could have another barrier", "at electron barriers under 0.16 eV the Fermi level is inside r²SCAN's own conduction band, whose electrons may hold the barrier up", "the search could add or remove atoms at the chemical potentials given, as if from a reservoir, and the interface energy includes what that gained; had the two crystals been their only source, with pure elements left over, the same cells would give 1.51 J/m², or less if those elements reacted in turn", "the calculated gap is 0.2 to 0.4 eV narrower than the measured one"]}, "run_times": ["structure search with the learned potential PET-MAD (115 atoms): 843 s on 16 vCPUs (AMD EPYC).", "r²SCAN relaxation in our DFT code (115 atoms): 276 s on 16 vCPUs (Intel Xeon).", "r²SCAN single point in our DFT code (115 atoms): 463 s on 16 vCPUs (AMD EPYC)."]}